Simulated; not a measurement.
{"material": "amorphous Si₈₉Al₁₁ oxynitride with 65% N", "nominal_atomic_percent": {"Al": 4.46, "N": 38.66, "O": 20.82, "Si": 36.06}, "how_its_cells_were_made": "The learned potential PET-MAD-S 1.6 cooled 6 melts of about 100 atoms (starting temperature 3600 to 4100 K) at 80 to 89 K/ps, with its pressure corrected to DFT's, to 45% of their starting temperature, and then to 300 K in a few ps. VASP, in r²SCAN+rVV10 without spin, then relaxed each glass's atoms and volume at 0 K. Springs kept the hot anions from pairing. So fast a quench leaves more disorder than a real glass has, and the composition may really crystallise or unmix.", "cell": "Number 2 of 6. One cell's values scatter about the glass's.", "atoms_in_the_cell": {"Al": 4, "N": 38, "O": 21, "Si": 36}, "structure": {"method": "A learned potential's quench, last relaxed in r²SCAN+rVV10 by our DFT code.", "cubic_cell_side_angstrom": 10.37, "positions_angstrom": {"Al": [[5.52, 4.98, 7.25], [7.08, 8.02, 5.35], [9.39, 2.03, 1.72], [1.33, 8.15, 9.52]], "N": [[8.41, 7.77, 6.58], [9.35, 6.05, 0.9], [6.44, 9.93, 10.35], [0.98, 6.68, 3.21], [7.96, 8.31, 1.6], [5.26, 7.58, 5.21], [3.42, 2.86, 2.24], [6.69, 9.82, 7.35], [1.61, 4.54, 9.12], [7.82, 3.46, 5.19], [7.81, 7.89, 9.25], [1.67, 9.93, 9.22], [2.72, 8.8, 4.22], [5.32, 1.99, 0.22], [4.56, 0.55, 2.88], [8.35, 7.08, 4.13], [3.01, 7.64, 6.99], [9.41, 9.85, 8.2], [6.97, 5.56, 0.38], [9.33, 0.27, 1.06], [0.56, 7.74, 5.56], [4.36, 5.0, 5.87], [4.12, 4.55, 0.16], [0.15, 1.99, 8.77], [6.39, 1.11, 5.12], [7.66, 1.67, 8.64], [1.86, 5.5, 1.33], [0.63, 8.14, 0.8], [2.0, 4.17, 4.14], [8.82, 3.19, 0.32], [0.14, 2.78, 5.44], [9.62, 5.32, 5.73], [0.33, 7.37, 8.21], [10.24, 9.11, 3.21], [5.06, 6.09, 8.57], [2.61, 2.06, 10.1], [2.11, 1.27, 4.21], [4.15, 10.14, 5.73]], "O": [[6.88, 0.48, 2.11], [8.28, 4.2, 2.61], [7.59, 9.4, 4.06], [3.76, 6.07, 3.43], [1.19, 0.5, 6.75], [8.82, 3.93, 7.89], [8.82, 1.01, 6.21], [2.49, 2.84, 6.46], [8.62, 1.5, 3.58], [4.31, 2.71, 4.71], [6.2, 5.33, 3.87], [1.59, 0.2, 1.51], [2.81, 6.98, 9.59], [4.84, 8.63, 8.72], [7.05, 5.46, 6.69], [6.16, 2.9, 2.94], [3.88, 10.1, 0.45], [0.54, 2.66, 2.3], [5.96, 3.8, 8.72], [5.15, 1.57, 7.68], [1.65, 5.39, 6.4]], "Si": [[7.14, 0.59, 3.79], [1.46, 2.95, 9.25], [8.31, 4.53, 6.46], [8.64, 8.38, 3.18], [8.13, 0.4, 7.54], [3.88, 2.91, 0.58], [5.58, 5.1, 9.83], [8.0, 7.05, 0.39], [3.8, 8.46, 5.62], [4.71, 2.24, 3.24], [7.1, 4.01, 3.73], [1.37, 7.0, 6.86], [6.02, 2.11, 8.96], [2.28, 5.58, 3.0], [6.42, 8.99, 8.91], [9.38, 6.98, 5.46], [2.6, 5.33, 10.19], [3.39, 0.04, 4.11], [0.66, 4.45, 5.46], [8.95, 2.75, 9.03], [3.33, 3.78, 5.41], [0.52, 0.33, 8.24], [3.97, 7.33, 8.39], [0.26, 9.61, 1.59], [8.35, 4.65, 1.02], [8.93, 2.18, 5.11], [0.49, 6.6, 1.52], [2.44, 0.37, 0.11], [1.47, 1.71, 5.75], [5.54, 0.51, 6.42], [4.92, 6.01, 4.6], [1.92, 2.6, 3.08], [1.11, 8.19, 4.04], [5.26, 0.39, 1.05], [9.13, 8.12, 8.05], [7.8, 9.91, 1.0]]}}, "density": {"method": "The volume that VASP's r²SCAN+rVV10 gave after the learned potential's quench.", "known_error": "It was 4% from the measured density (root mean square) in 45 oxide glasses and dense films.", "g_per_cm3": 2.96}, "thermal_conductivity": {"method": "Calculated by the harmonic theory of Allen and Feldman, in r²SCAN+rVV10 without spin, by our plane-wave PAW DFT code. That relaxed the cell's atoms again at its volume, to 0.003 eV/Å, and found its force constants by perturbation theory, at 500 eV and Γ. They were interpolated to 4×4×4 wavevectors, with the long-ranged forces of the Born charges. A mode's diffusivity sums its couplings to the others by the heat flux, and we gave that sum's delta function a Gaussian's standard deviation of 1.8 meV, which is four spacings of the lower half of the modes. The modes have Bose–Einstein statistics, and the structure is frozen at every temperature. Anharmonicity, the long free paths of sound waves, any electrons' heat and a film's interfaces are left out.", "known_error": "It usually reads low, and it failed its check on films. For about 55 bulk oxide glasses at room temperature, it gave a median 0.8 of the measured value, and 0.65 to 1.1 for eight in ten. About a quarter of those were measured as diffusivities, which we multiplied by our own heat capacities. For 19 oxide and nitride films the median was 0.8 too, but that range was 0.5 to 1.6, and it predicted the changes between one laboratory's films no better than assuming none. In–Zn and In–Ga–Zn oxides read 0.45 to 0.75, and no oxide of Hf or Zr could be checked. Other temperatures are nearly unchecked, and the cold values can be much lower still, as Si₃N₄'s was at 100 K.", "cautions": ["Some of these results are doubtful; see the notes after them."], "at_300_k_w_per_m_k": 1.34, "along_x_y_and_z_at_300_k_w_per_m_k": [1.48, 1.31, 1.23], "by_temperature_w_per_m_k": {"100 K": 0.498, "150 K": 0.802, "200 K": 1.03, "250 K": 1.21, "300 K": 1.34, "400 K": 1.52, "500 K": 1.63, "600 K": 1.7}, "notes_on_the_results": {"cautions": ["In this cell, halving or doubling the Gaussian changes the value at 100 K by 17%."]}}, "dielectric_response": {"method": "Perturbation theory in r²SCAN+rVV10 by our DFT code, on a shifted 2×2×2 mesh, with the ions' part from the harmonic modes at Γ. One soft mode can dominate that part in a cell.", "known_error": "These weren't themselves checked against measurements. In 356 oxide cells both constants were a median 2% above those of a method in VASP, whose static constant erred by about 25% against measured oxides. That one was 1.6 to 1.8 times too high for five of nine films with much La or Zr, and only 0.4 to 0.6 of the four highest measured constants, those of Nb₂O₅, SrTa₂O₆, LaLuO₃ and a bismuth borate.", "electronic_dielectric_constant": 3.5, "static_dielectric_constant": 7.5, "mean_born_charges_e": {"Al": 2.87, "N": -2.31, "O": -1.99, "Si": 3.28}}, "run_times": ["r²SCAN+rVV10 relaxation, perturbation theory with a field and Allen–Feldman sums in our DFT code (99 atoms): 334 s on 16 vCPUs (AMD EPYC)."]}